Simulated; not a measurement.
{"formula": "Cs3La2DyTe6", "space_group": "C2/m", "property": "refractive index and optical absorption", "method": {"name": "r²SCAN+rVV10 by independent particles, moved to HSE06's gap, without excitons, local fields, phonons or spin–orbit coupling", "program": "our DFT code", "known_error": "We have no test with 4f electrons held in the core, and in our tests on 54 other crystals with direct gaps over 1.2 eV, it missed the refractive index measured below the gap by 3% on average."}, "notes": ["The onsets share the error of HSE06's gap. In our tests on six semiconductors with 4f electrons in the core, HSE06's gap was narrower than the measured one, mostly an edge of absorption, by 0.35 eV on average and by up to 0.6.", "Coordinates of k are in the reciprocal axes of the conventional cell.", "The remaining notes are on the crystal's structure and ground state.", "Dy is calculated as trivalent, with its 4f electrons held in the core, so their moment and levels are left out. Its PAW file is pslibrary's, regenerated with an added f projector that was set by agreement with VASP.", "The gap in r²SCAN+rVV10 is typically 20 to 30% too narrow, by our tests.", "With spin–orbit coupling a gap in r²SCAN+rVV10 is usually too narrow, so it needn't be nearer the real one than the gap without.", "The ground state's values with spin–orbit coupling are our DFT code's without it, plus the changes that VASP finds in r²SCAN, since our DFT code can't add it with our PAW files that hold 4f electrons in the core."], "caution": "Some of these results are doubtful; see the notes after them.", "structure": {"cell": {"a": 8.053, "b": 13.947, "c": 9.255, "beta": 106.87}, "sites": [["Cs", "2a", 0, 0, 0], ["Cs", "4g", 0, 0.3295, 0], ["La", "4h", 0, 0.1662, 0.5], ["Dy", "2d", 0, 0.5, 0.5], ["Te", "4i", 0.2445, 0, 0.6973], ["Te", "8j", 0.2258, 0.3392, 0.6954]], "relaxed_in": "r²SCAN+rVV10", "starting_structure": "a calculated one from the Alexandria database"}, "values": {"refractive_index_at_long_wavelengths": 2.43, "electronic_permittivity": 5.88, "refractive_index_at_589_nm": 2.7, "refractive_index_at_589_nm_by_polarisation": {"perpendicular to the ab plane": 2.57, "along b": 2.77, "along a": 2.77}, "birefringence_at_long_wavelengths": 0.114, "birefringence_at_589_nm": 0.204, "abbe_number": null, "onset_of_direct_absorption_at_1_per_μm_eV": 2.7, "onset_above_band_gap_eV": 0.59, "onset_of_direct_absorption_at_10_per_μm_eV": 2.81, "direct_absorption_at_589_nm_per_μm": 0, "efficiency_of_an_ideal_solar_cell_0.5_μm_thick_by_direct_absorption_percent": 6.8}, "ground_state": {"method": "r²SCAN+rVV10", "program": "our DFT code", "energy_above_hull_meV_per_atom": 5, "magnetic_order_without_4f_moments": "none"}, "notes_on_the_results": {"notes": ["Every transition is moved up by 0.38 eV, which makes the least direct gap 2.53 eV, as in HSE06. The band gap in HSE06 is 2.11 eV, and without phonons nothing is absorbed between the two.", "The transition across r²SCAN+rVV10's least direct gap, at a point near k = (0.5, 0.34, −0.46), is forbidden or nearly so: its Kane energy 2|p|²/m is under 0.01 eV. The first transition at that point whose mean Kane energy is 1 eV or more lies 0.21 eV higher.", "The polarisations' onsets lie close together: their spread, from where one reaches 1 per μm to where all do, is 0.05 eV.", "Up to 10 eV, the mean ε₂, smoothed by 0.1 eV, has peaks of 7.8 at 3.2 eV and 8.0 at 5.4 eV.", "The mean index rises by 0.3653 from 656 to 486 nm, for an Abbe number of 4.7, which doesn't count, since the crystal absorbs at or near those wavelengths.", "Sunlight (AM1.5G) offers 12.3 mA/cm² above the band gap of 2.11 eV, of which a film 500 nm thick on a mirror, with no reflection at its front, absorbs 4.2 by direct transitions. With only the radiative loss of a perfect absorber with that gap, a film's efficiency would be 6.8%. With so indirect a gap a real film also absorbs with a phonon's help, as silicon does, and could be far more efficient.", "If p, d or f levels of Te form a band edge, spin–orbit coupling mixes them, which can brighten a weak or forbidden transition, though not one that parity forbids. The 4f electrons of Dy are held in the core, so every transition from or to them is missing, and the real crystal can absorb light below these onsets. r²SCAN+rVV10 misplaces the f levels of La, so the transitions from or to them are unreliable.", "Spin–orbit coupling, which is left out, narrows the least direct gap by an estimated 0.11 eV, and may move the onsets by as much.", "The remaining notes are on the crystal's structure and ground state.", "The ground state's band edges weren't searched for again with spin–orbit coupling, so its gap with that may be too wide."]}, "run_times": {"this_property": ["Our DFT code, HSE06 single point with band energies (12 atoms, 3×3×3 k-mesh, bands at 7 k-points): 3.5 min on 16 vCPUs (AMD EPYC).", "Our DFT code, r²SCAN+rVV10 single point with independent-particle optics (12 atoms, 32 k-points, 16-point k-mesh for the optics, 190 bands, k·p interpolation between the k-points): 5.8 min on 4 vCPUs (Intel Xeon).", "Our DFT code, r²SCAN+rVV10 single point with independent-particle optics (12 atoms, 32 k-points, 1 k-point for the optics, 56 empty bands): 85 s on 4 vCPUs (Intel Xeon).", "Together these used 85 vCPU-minutes."]}}